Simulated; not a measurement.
{"formula": "Ba3LuIr2O9", "space_group": "P6_3/mmc", "property": "plasma frequency and Fermi velocity", "method": {"name": "r²SCAN", "program": "The DFT code and BoltzTraP2 26.3.1", "known_error": "In our tests on 28 metals, its plasma frequencies missed the measured ones by 13% in the median and were mostly too high, most of all in the magnets Fe and FeSn, at 1.7 and 2.6 times the measured."}, "notes": ["BoltzTraP2 interpolated the bands from 5082 irreducible k-points. The sums over the Fermi surface are at 300 K, without spin–orbit coupling. The plasma frequency is Drude's, unscreened. All electrons are taken to have one mean free path λ, which isn't calculated. Correlations that make electrons heavier are left out.", "These are the figures of the magnetic order that is given, and can change much with that order.", "The remaining notes are on the crystal's structure and ground state.", "Without a U, r²SCAN can turn an insulating oxide or halide with moments into a metal.", "r²SCAN can give a metal moments that are too large, or that the real one lacks, and can choose the wrong order."], "caution": "The crystal's structure or ground state is in some doubt; see the notes after the results.", "values": {"plasma_frequency_eV": 0.66, "rms_fermi_velocity_1e5_m_per_s": 1.02, "resistivity_times_mean_free_path_1e-16_ohm_m2": 122, "lowest_plasma_frequency_eV": 0.62, "highest_plasma_frequency_eV": 0.75, "resistivity_times_mean_free_path_along_best_axis_1e-16_ohm_m2": 105, "resistivity_times_mean_free_path_along_worst_axis_1e-16_ohm_m2": 133, "spin_polarisation_of_current_percent": -61}, "structure": {"cell": {"a": 5.854, "c": 14.438}, "sites": [["Ba", "2b", 0, 0, 0.25], ["Ba", "4f", "1/3", "2/3", 0.0909], ["Lu", "2a", 0, 0, 0], ["Ir", "4f", "1/3", "2/3", 0.664], ["O", "6h", 0.5084, 0.0168, 0.25], ["O", "12k", 0.1751, 0.3502, 0.5858]], "relaxed_in": "r²SCAN", "starting_structure": "a calculated one from the Materials Project"}, "ground_state": {"method": "r²SCAN", "program": "dft", "energy_above_hull_meV_per_atom": 0, "magnetic_order": "ferromagnetic", "kind_of_order_is_decided_in_this_method": false}, "notes_on_the_results": {"notes": ["The plasma frequency is 0.62 eV in the ab plane and 0.75 along c, with a root mean square of 0.66.", "The resistivity times λ is 133 × 10⁻¹⁶ Ω m² in the ab plane and 105 along c, with a harmonic mean of 122.", "The mean plasma frequency is 0.30 eV for the majority spin and 0.60 eV for the minority spin, which add in squares. In these sums the two spins have 0.07 and 0.16 states per eV and atom, with root-mean-square velocities of 0.83 and 1.09 × 10⁵ m/s. With one relaxation time, the current's spin polarisation is 61%, in favour of the minority spin.", "The remaining notes are on the crystal's structure and ground state.", "The magnetic order is undecided, since the lowest states are too close to rank with confidence.", "Spin–orbit coupling takes the ground state's density of states at the Fermi level from 0.28 to 0.38 per eV per atom."]}, "run_times": {"this_property": ["r²SCAN single point with band energies, 33 runs (30 atoms, 324 k-points, spin-polarised): from 42 s (bands at 48 k-points) to 4.2 min (bands at 320 k-points) on 16 vCPUs, summing to 58 min.", "BoltzTraP2, band interpolation and Boltzmann transport, 6 runs (30 atoms, 16 bands): from 3 s (30 irreducible k-points) to 37 s (1,840 irreducible k-points) on 4 vCPUs (AMD EPYC), summing to 60 s.", "BoltzTraP2, band interpolation and Boltzmann transport (30 atoms, 16 bands, 5,082 irreducible k-points): 3.2 min on 32 vCPUs (AMD EPYC).", "Together these used 17 vCPU-hours."]}}